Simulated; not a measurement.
{"formula": "Cd2ScSbO6", "space_group": "R3", "property": "orbital make-up of the electronic states", "method": {"name": "r²SCAN, with Löwdin's projections of the states", "program": "our DFT code", "known_error": "In our tests on 61 crystals, our DFT code and VASP agreed within 0.05 eV on a centre and 1 point on a share nine times in ten, but another choice of orbitals often changes a share by 10 to 60% of itself, and typically moves a centre by 0.1 eV, or by 0.3 for an early metal's d and 0.7 for a metal's p."}, "notes": ["Our DFT code projects the states on free atoms' orbitals, made orthogonal by Löwdin's method, and our own script averages over energy, so counts and shares are approximate.", "A shell's centre is the mean energy of the middle 80% of its filled states, over all its element's atoms, and its marks are the means around their 10% and 90% points. Its count includes its share of the bonds, so a formally empty shell has one too.", "What a shell has below the lowest energy that is counted, as in the 2s bands of N, O and F, is left out, so its count can be short.", "In our tests against measurement (in arXiv:1505.05245 and arXiv:2007.11150), r²SCAN put the d states of Zn and Cd 1.6 to 3.2 eV too high.", "Energies are from the valence-band top, and states are counted down to −12 eV, or −17 for Cd 4d and Sb 5s. A shell may have gaps between its marks, so its centre is a mean and needn't be a level. Weight in a distant band can pull a mark far out, and the centre too.", "The shares of the highest filled and the lowest empty state are means over any states that are degenerate with them. Those within 0.3 eV can differ, since a flatter band nearby can outweigh that state.", "The d shell of Sc is wide enough to take in part of the neighbours' states, so its weight in the filled states can be too high.", "These states are calculated without spin–orbit coupling, which would split Sb 5p.", "The remaining notes are on the crystal's structure and ground state.", "The gap in r²SCAN is typically 20 to 30% too narrow, by our tests."], "caution": "Some of these results are doubtful; see the notes after them.", "values": {"filled_shells": {"Cd 4d": {"electrons_per_atom": 9.9, "centre_eV": -6.36, "lower_mark_eV": -6.7, "upper_mark_eV": -4.8}, "Sc 3d": {"electrons_per_atom": 1.2, "centre_eV": -2.83, "lower_mark_eV": -5.4, "upper_mark_eV": -1.0}, "Sb 5s": {"electrons_per_atom": 0.7, "centre_eV": -7.73, "lower_mark_eV": -8.0, "upper_mark_eV": -6.2}, "Sb 5p": {"electrons_per_atom": 1.1, "centre_eV": -4.36, "lower_mark_eV": -6.3, "upper_mark_eV": -3.0}, "O 2p": {"electrons_per_atom": 5.1, "centre_eV": -2.12, "lower_mark_eV": -5.3, "upper_mark_eV": -0.5}}, "shares_within_0.3_eV_of_the_valence_band_top_percent": {"O 2p": 93, "Cd 4d": 5, "Sc 3d": 1, "the rest": 1}, "shares_within_0.3_eV_of_the_conduction_band_bottom_percent": {"O 2p": 13, "Sb 5s": 7, "the rest": 79}, "shares_of_the_highest_filled_state_percent": {"O 2p": 93, "Cd 4d": 6, "the rest": 1}, "shares_of_the_lowest_empty_state_percent": {"O 2p": 10, "Sb 5s": 7, "the rest": 82}}, "structure": {"cell": {"a": 5.494, "c": 13.991}, "sites": [["Cd", "3a", 0, 0, 0], ["Cd", "3a", 0, 0, 0.4973], ["Sc", "3a", 0, 0, 0.23], ["Sb", "3a", 0, 0, 0.7271], ["O", "9b", 0.0025, 0.3987, 0.4691], ["O", "9b", 0.0735, 0.7191, 0.3065]], "relaxed_in": "r²SCAN", "starting_structure": "a calculated one from the Alexandria database"}, "ground_state": {"method": "r²SCAN", "program": "our DFT code", "energy_above_hull_meV_per_atom": 0, "magnetic_order": "none"}, "notes_on_the_results": {"notes": ["The rest of the states lies in shells that aren't named, such as most elements' outer s, or in no orbital, as between the atoms. At the conduction-band bottom it is so large that the named shells are a poor description. Most metals' empty p shells aren't projected on, so their neighbours' counts and shares take in part of that weight."]}, "run_times": {"this_property": ["Our DFT code, r²SCAN single point with density of states (10 atoms, 6×6×6 k-mesh, 12×12×12 k-mesh for the density of states): 22 s on 16 vCPUs (AMD EPYC)."]}}